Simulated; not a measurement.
{"formula": "AgAu2Zn2", "space_group": "P4/mbm", "property": "optical response and colour of a metal", "method": {"name": "r²SCAN", "program": "dft", "known_error": "In our tests on 21 metals, its reflectance near 633 nm missed the measured one by 4 percentage points in the median, but by 19 to 28 in copper, TiN and AuAl₂, and in an earlier test by 38 in VN."}, "notes": ["The spectrum is that of independent particles, without local fields or spin–orbit coupling. The free electrons' damping isn't calculated, but taken as 0.1 eV. The transitions between bands are smeared by 0.1 eV, and their lifetimes, which would smooth peaks and dips, are left out.", "A reflectance is a flat surface's at normal incidence, and the colour is that of its mirror reflection in daylight. They and ε are means over polarisations. The film is free-standing and has that mean ε, and the sunlight is AM1.5G. The sphere is far smaller than the wavelength, and a value for a range is a mean over photon energy.", "r²SCAN puts the filled d bands of Ag and Au too high, so any transitions from them begin too low, in a true metal by some tenths of an eV.", "The lowest plasmon is taken as the first energy at which ε₁ rises through zero with an ε₂ under 2, or under 5 if that zero is sharp. The strongest peak of energy loss can lie far higher. Over 8 eV ε₁ often grazes zero, so the plasmon can be many eV wide, and another zero could have counted. Its energy hasn't been tested against measurement."], "structure": {"cell": {"a": 7.492, "c": 2.957}, "sites": [["Ag", "2a", 0, 0, 0], ["Au", "4g", 0.1407, 0.6407, 0], ["Zn", "4h", 0.341, 0.841, 0.5]], "relaxed_in": "r²SCAN", "starting_structure": "a calculated one from the Alexandria database"}, "values": {"unscreened_plasma_energy_of_free_electrons_eV": 7.14, "least_unscreened_plasma_energy_over_polarisations_eV": 6.67, "polarisation_of_plasmon_and_onset": "along c", "lowest_plasmon_eV": 10.28, "interband_onset_eV": null, "reflectance_percent": {"450 nm": 71, "550 nm": 72, "633 nm": 73, "650 nm": 73}, "permittivity_at_633_nm": {"ε1": -17, "ε2": 20}, "interband_ε2": {"0.5 eV": 64, "0.75 eV": 44, "1 eV": 26, "1.25 eV": 19, "1.5 eV": 24, "2 eV": 18, "3 eV": 8.1, "5 eV": 3.4}, "plasmonic_quality_−ε1/ε2_at_633_nm": 0.87, "colour_CIELAB": {"L*": 88, "a*": 0, "b*": 1, "C*": 1}, "sunlight_absorbed_by_an_opaque_piece_percent": 24, "daylight_through_a_10_nm_film_percent": 22, "width_of_hyperbolic_range_eV": 0.0, "absorption_of_a_small_sphere_in_water_um2_per_um3": {"400 to 700 nm": 15, "700 to 1350 nm": 3.5}, "mean_interband_ε2_from_800_to_2500_nm": 33}, "ground_state": {"method": "r²SCAN", "program": "dft", "energy_above_hull_meV_per_atom": 30, "magnetic_order": "none"}, "notes_on_the_results": {"notes": ["The free electrons' plasma energy is 7.14 eV (6.7 across c and 8.0 along c). The plasmon is given for light polarised along c, where the crystal conducts best. That polarisation's ε₁ first rises through zero at 6.25 eV, but with an ε₂ of 3.2 that is too damped to count as a plasmon. With such a loss a zero counts only if its width is under a fifth of its energy, and this one's width is 5.42 eV. The lowest zero that is sharp, or has little loss, is the plasmon at 10.28 eV.", "Up to 8 eV, the mean ε₂ of the transitions between bands has a local peak of 25 at 1.7 eV. For light polarised along c, the ε₂ of the transitions between bands is already over 1 at 0.3 eV, the lowest energy that is looked at, so no onset is given. A clear window, in which it stays under 1 just above the plasmon, is looked for only where the plasmon lies under 5 eV.", "At 633 nm, by axis, ε is −14 + 22i across c and −23 + 16i along c. Depending on the polarisation, it reflects 70% across c and 81% along c, a contrast of 11 points.", "Between 0.5 and 5 eV, a small sphere of it in water absorbs with its most prominent peak at 4.42 eV, where its cross-section for each volume is 127 μm² per μm³ and ε is −2.2 + 3.0i for the polarisation that absorbs most. The sphere's plasmon needs ε₁ near −3.5 and a small ε₂.", "From 6.26 eV to 6.38 eV, ε₁ is negative for one polarisation and positive for another. But to count as hyperbolic it has to be larger in size than ε₂ in both, and no such range is 0.05 eV wide. Within that stretch it comes nearest at 6.32 eV, where ε is −0.07 + 2.9i across c and 0.08 + 3.2i along c."]}, "run_times": {"this_property": ["r²SCAN single point with independent-particle optics (10 atoms, 320 k-points, 160-point k-mesh for the optics, 133 bands, k·p interpolation between the k-points): 95 s on 4 vCPUs (Intel Xeon)."]}}